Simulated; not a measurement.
{"formula": "Sr6As3O", "space_group": "Cmc2_1", "property": "band gap", "method": {"name": "HSE06, without phonons or spin–orbit coupling", "program": "dft", "known_error": "In our tests HSE06 left no gap in two magnets that are measured to have one of about 1 eV or more."}, "notes": ["The calculation keeps the crystal's symmetry, so it could miss a gap that needs orbitals or charges to order, or atoms to pair.", "The remaining notes are on the crystal's structure and ground state.", "r²SCAN+rVV10 can give a metal moments that are too large, or that the real one lacks, and can choose the wrong order."], "caution": "The crystal's structure or ground state is in some doubt; see the notes after the results.", "values": {"band_gap_eV": 0.0}, "structure": {"cell": {"a": 12.059, "b": 14.927, "c": 7.239}, "sites": [["Sr", "4a", 0, 0.0427, 0], ["Sr", "4a", 0, 0.2161, 0.4715], ["Sr", "8b", 0.1488, 0.2613, 0.994], ["Sr", "8b", 0.1565, 0.4812, 0.4613], ["As", "4a", 0, 0.3835, 0.7432], ["As", "8b", 0.1812, 0.106, 0.6894], ["O", "4a", 0, 0.184, 0.1454]], "relaxed_in": "r²SCAN+rVV10", "starting_structure": "a calculated one from the Alexandria database"}, "ground_state": {"method": "r²SCAN+rVV10", "program": "dft", "energy_above_hull_meV_per_atom": 110, "band_gap_eV": 0.0, "magnetic_order": "ferromagnetic", "kind_of_order_is_decided_in_this_method": false}, "notes_on_the_results": {"notes": ["Neither spin has a gap at the Fermi level in HSE06.", "The remaining notes are on the crystal's structure and ground state.", "The magnetic order is undecided, since a rougher run with opposed spins, which are slight within the atomic spheres, ended near or below parallel spins and wasn't followed up."]}, "run_times": {"this_property": ["HSE06 single point with band energies (20 atoms, 16 k-points, bands at 2 k-points, spin-polarised): 2.2 min on 32 vCPUs (Intel Xeon)."]}}